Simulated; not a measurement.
{"material": "amorphous SiO₂/largely crystalline HfO₂ with an oxide layer of 75% Sr and 25% Ga", "family": "dipole layers between amorphous silica and largely crystalline hafnia", "design": {"dopant": "Sr", "codopant": "Ga", "share": 25}, "added_cations_1e14_per_cm2": {"Ga": 1.81, "Sr": 5.44}, "method": "Learned potentials made this structure. NEP89 quenched the two films, and PET-MAD relaxed them, and then, with every mass set to 25 u, melted the middle of the stack at 5000 K, held it at 3200 K for 4.5 ps, cooled it to 1400 K in 9 ps and then to 100 K, and relaxed it. r²SCAN at 500 eV (PAW, Γ point, dipole correction) then relaxed it for up to 12 steps, towards 0.12 eV/Å. Atoms tagged 0 stayed where the potentials put them, and those tagged 2 moved as one body. The undoped stacks' and crystalline oxides' values were calculated beforehand in the DFT code, with the same PAW files. A threshold shift is the vacuum step of a blank, which is the same stack with a layer of HfO₂, less this stack's.", "check_against_measurements": "This method missed its check: for six elements, differences between mean shifts were 0.32 V off, where 0.25 was allowed and predicting no change gives 0.44. That supports a large change's direction, and not its size. The other quantities are unchecked. No measured shift was compared for Ga. Measured with Sr alone, in other stacks: the most negative of five caps of unknown dose (Kirsch et al., Applied Physics Letters, 2008), whose shifts were 0.25 to 0.6 V in size (Sivasubramani et al., VLSI Symposium 2007).", "limits": "There is no silicon channel, gate metal or fixed charge, and the layer was put at the interface by hand. The potentials have no explicit long-range electrostatics. PET-MAD's energies favour large dipoles more than r²SCAN's do, so it probably exaggerates differences between layers. The slab's free faces can set its gap. The melt's height is fixed by an assumed volume for each oxide, which the added thickness mostly repeats.", "note": "This is one small glass. Its step scatters from glass to glass by 0.6 to 1.2 V, depending on the layer, so only the mean of many is a prediction. A state's shares are as the DFT code divides it among the atoms, and another division would give other shares.", "zero_of_the_shifts": "The blank only adds HfO₂ to HfO₂, which should shift nothing, yet its vacuum step lies 0.26 ± 0.05 V from that of the stack with no layer, for an unknown cause. So the zero of these shifts is unsure by about that much, and those from the blank were mostly more negative than the measured ones.", "threshold_shift_of_all_cells_V": {"mean": -0.777, "standard_error": 0.074, "cells": 128, "mean_from_the_stack_with_no_layer": -0.512}, "r2SCAN": {"vacuum_step_hafnia_less_silica_eV": -0.471, "slab_gap_eV": 4.423, "highest_filled_state_shares": {"Si": 0.0, "O": 0.95, "Hf": 0.04, "Sr": 0.01, "Ga": 0.0}, "lowest_empty_state_shares": {"Si": 0.03, "O": 0.47, "Hf": 0.46, "Sr": 0.02, "Ga": 0.01}, "threshold_shift_V": -0.77, "largest_force_left_eV_per_angstrom": 0.4, "dopants": {"Ga": {"effective_coordination_number": 4.38, "oxygen_bond_angstrom": 1.865, "share_of_its_oxygens_on_Si": 0.22, "share_of_its_oxygens_on_Hf": 0.78}, "Sr": {"effective_coordination_number": 5.15, "oxygen_bond_angstrom": 2.491, "share_of_its_oxygens_on_Si": 0.48, "share_of_its_oxygens_on_Hf": 0.64}}, "Si_O_Si_bridges": 43, "oxygens_on_one_Si": 10, "O_O_bonds": 0}, "structure_from_the_learned_potentials": {"cell_angstrom": [10.5, 10.5, 29.0], "elements": "Si Si O O O O Si Si O Si Si Si O O Si O O O O O Si Si Si O Si Si O O Si Si O Si O O O O O Si Si O O O O O O O O O O O Si O Si O O O Si O O O Si O O O O O O O O Si Si O O O O O Hf Hf Hf O O O Hf O O O O O Hf O Hf O Hf O O O O Hf O O Hf O Hf Hf Hf O O Hf Hf O Hf O O O O O Hf O O O O O Hf Hf Hf O Hf O Hf O O O O O O Hf O O O O O Hf O Hf Sr O Sr O Sr Sr O O Sr O O Ga Sr O O O Ga", "tags": "11101110100010000010101010011111000100001110011001001010010111100110010111211111121212222121212112221222111211222212111221212112221111222222112111111111111111111", "positions_angstrom": [[2.939, 0.939, 15.149], [8.137, 1.025, 9.362], [2.157, 5.87, 9.829], [2.651, 1.291, 7.375], [4.407, 1.481, 17.666], [8.538, 1.05, 13.142], [4.401, 7.743, 12.267], [8.625, 1.405, 6.266], [7.655, 6.716, 12.877], [2.862, 2.906, 7.306], [1.826, 6.92, 8.659], [10.411, 3.842, 6.216], [4.915, 6.327, 11.665], [6.499, 3.457, 7.539], [7.624, 4.631, 7.583], [4.256, 3.054, 6.384], [7.015, 5.874, 6.759], [8.949, 10.359, 5.843], [5.814, 8.548, 12.552], [7.37, 8.236, 5.718], [9.122, 0.022, 12.09], [3.783, 0.12, 7.413], [2.582, 4.315, 10.073], [3.461, 9.398, 6.382], [7.268, 8.026, 11.997], [7.291, 8.768, 8.924], [8.755, 1.414, 7.909], [5.134, 4.267, 13.464], [0.259, 3.638, 11.767], [7.786, 3.893, 10.401], [0.161, 10.078, 12.535], [8.002, 6.314, 14.486], [2.096, 7.242, 5.513], [6.136, 8.044, 8.034], [7.091, 1.838, 5.78], [3.367, 7.636, 17.62], [9.135, 4.276, 7.129], [0.604, 6.722, 6.0], [6.324, 7.329, 6.57], [3.176, 3.6, 8.764], [2.21, 0.612, 13.709], [8.74, 7.735, 17.742], [7.464, 2.367, 9.946], [7.843, 4.937, 9.147], [9.776, 2.42, 5.634], [7.335, 7.96, 10.351], [1.632, 8.402, 9.409], [1.421, 3.504, 6.799], [3.222, 7.095, 7.835], [9.149, 3.799, 11.32], [3.409, 7.758, 6.357], [8.639, 8.682, 7.965], [5.047, 4.74, 11.958], [4.869, 7.239, 5.848], [3.62, 8.529, 11.092], [10.0, 7.893, 5.735], [8.78, 8.806, 6.316], [2.15, 0.17, 10.966], [7.026, 10.352, 9.172], [6.514, 4.252, 11.341], [1.373, 0.665, 12.329], [2.262, 2.214, 15.943], [1.154, 3.655, 10.412], [5.224, 0.85, 7.188], [3.758, 9.966, 8.874], [0.619, 2.108, 12.293], [3.737, 4.123, 11.186], [0.204, 5.249, 5.379], [0.657, 6.54, 7.617], [2.766, 9.421, 10.063], [5.748, 2.313, 6.667], [9.162, 0.472, 10.51], [8.552, 4.812, 14.518], [6.056, 2.463, 19.932], [7.846, 2.501, 23.615], [9.394, 2.35, 16.055], [7.443, 6.008, 18.308], [4.886, 4.223, 19.444], [4.613, 7.822, 19.384], [0.483, 9.2, 16.253], [8.896, 4.614, 17.694], [2.596, 6.006, 23.609], [9.999, 7.786, 19.597], [10.288, 2.504, 23.558], [0.659, 4.726, 12.864], [7.848, 6.0, 23.61], [2.59, 9.505, 23.613], [10.242, 7.757, 21.601], [8.993, 7.753, 23.188], [6.444, 9.996, 16.549], [6.406, 9.501, 22.088], [0.877, 2.504, 19.932], [8.994, 0.75, 23.19], [8.864, 6.035, 19.771], [7.519, 4.248, 21.799], [8.859, 9.464, 19.754], [9.253, 7.359, 14.871], [3.74, 0.752, 23.188], [4.992, 0.751, 21.604], [7.521, 0.749, 21.802], [2.277, 2.547, 18.091], [4.993, 7.75, 21.601], [3.74, 7.754, 23.185], [3.742, 4.253, 23.19], [10.086, 0.758, 19.445], [6.117, 9.689, 19.789], [3.523, 4.32, 17.752], [1.156, 6.006, 22.082], [7.447, 9.383, 18.256], [6.176, 5.936, 19.958], [6.406, 6.0, 22.087], [7.52, 7.752, 21.8], [4.992, 4.252, 21.605], [10.244, 0.752, 21.602], [0.869, 9.485, 19.898], [10.289, 6.005, 23.555], [2.161, 5.946, 18.148], [6.656, 2.44, 16.003], [3.014, 10.095, 16.107], [2.27, 7.757, 21.794], [2.271, 0.756, 21.797], [3.488, 2.558, 19.738], [6.405, 2.498, 22.088], [8.111, 2.717, 17.411], [1.154, 9.506, 22.083], [8.547, 0.582, 17.852], [4.709, 0.908, 19.565], [10.284, 9.506, 23.558], [1.157, 2.505, 22.085], [2.595, 2.505, 23.614], [1.156, 0.783, 18.06], [0.956, 5.906, 19.915], [8.949, 2.555, 19.344], [6.296, 4.36, 17.936], [5.031, 9.501, 23.556], [8.993, 4.25, 23.186], [5.037, 2.501, 23.562], [5.039, 6.005, 23.561], [7.842, 9.502, 23.621], [2.271, 4.254, 21.799], [3.585, 9.639, 19.223], [10.088, 4.256, 19.463], [10.243, 4.251, 21.6], [1.964, 9.384, 17.742], [5.035, 4.331, 15.798], [6.132, 7.683, 18.058], [9.276, 0.095, 15.348], [0.862, 7.624, 18.144], [1.102, 7.055, 13.567], [4.92, 8.252, 15.617], [8.38, 9.118, 12.359], [3.649, 6.041, 19.61], [0.302, 4.031, 15.316], [4.491, 1.242, 14.761], [1.184, 6.22, 16.052], [5.512, 1.041, 16.25], [7.351, 3.018, 13.595], [3.514, 7.602, 13.59], [1.006, 4.139, 17.94], [6.709, 6.473, 15.481], [10.313, 7.491, 16.415]]}, "structure_after_r2SCAN": {"cell_angstrom": [10.5, 10.5, 29.0], "elements": "Si Si O O O O Si Si O Si Si Si O O Si O O O O O Si Si Si O Si Si O O Si Si O Si O O O O O Si Si O O O O O O O O O O O Si O Si O O O Si O O O Si O O O O O O O O Si Si O O O O O Hf Hf Hf O O O Hf O O O O O Hf O Hf O Hf O O O O Hf O O Hf O Hf Hf Hf O O Hf Hf O Hf O O O O O Hf O O O O O Hf Hf Hf O Hf O Hf O O O O O O Hf O O O O O Hf O Hf Sr O Sr O Sr Sr O O Sr O O Ga Sr O O O Ga", "tags": "11101110100010000010101010011111000100001110011001001010010111100110010111211111121212222121212112221222111211222212111221212112221111222222112111111111111111111", "positions_angstrom": [[3.046, 0.914, 14.88], [8.141, 1.01, 9.348], [2.114, 5.868, 9.826], [2.651, 1.291, 7.375], [4.855, 1.369, 17.226], [8.451, 0.97, 12.969], [4.401, 7.746, 12.111], [8.625, 1.405, 6.266], [7.515, 6.641, 12.797], [2.862, 2.906, 7.306], [1.826, 6.92, 8.659], [10.411, 3.842, 6.216], [4.874, 6.37, 11.382], [6.499, 3.457, 7.539], [7.624, 4.631, 7.583], [4.256, 3.054, 6.384], [7.015, 5.874, 6.759], [8.949, 10.359, 5.843], [5.809, 8.561, 12.386], [7.37, 8.236, 5.718], [9.116, -0.063, 11.986], [3.783, 0.12, 7.413], [2.506, 4.3, 10.047], [3.461, 9.398, 6.382], [7.269, 7.974, 11.93], [7.291, 8.768, 8.924], [8.755, 1.414, 7.909], [5.095, 4.461, 13.376], [0.195, 3.655, 11.641], [7.723, 3.882, 10.36], [0.162, 10.089, 12.45], [8.061, 6.128, 14.302], [2.096, 7.242, 5.513], [6.136, 8.044, 8.034], [7.091, 1.838, 5.78], [3.337, 7.626, 17.281], [9.135, 4.276, 7.129], [0.604, 6.722, 6.0], [6.324, 7.329, 6.57], [3.176, 3.6, 8.764], [2.272, 0.622, 13.472], [8.748, 7.773, 17.302], [7.449, 2.333, 9.945], [7.843, 4.937, 9.147], [9.776, 2.42, 5.634], [7.365, 7.912, 10.296], [1.593, 8.414, 9.354], [1.421, 3.504, 6.799], [3.222, 7.095, 7.835], [9.076, 3.795, 11.272], [3.409, 7.758, 6.357], [8.639, 8.682, 7.965], [4.967, 4.815, 11.846], [4.869, 7.239, 5.848], [3.5, 8.61, 11.091], [10.0, 7.893, 5.735], [8.78, 8.806, 6.316], [2.034, 0.25, 10.782], [7.026, 10.352, 9.172], [6.378, 4.223, 11.192], [1.324, 0.714, 12.186], [2.455, 2.236, 15.665], [1.061, 3.613, 10.259], [5.224, 0.85, 7.188], [3.758, 9.966, 8.874], [0.55, 2.145, 12.221], [3.613, 4.131, 11.206], [0.204, 5.249, 5.379], [0.657, 6.54, 7.617], [2.696, 9.463, 10.003], [5.748, 2.313, 6.667], [9.201, 0.396, 10.414], [8.469, 4.596, 14.186], [6.017, 2.492, 19.564], [7.792, 2.498, 23.194], [9.586, 2.289, 15.901], [7.337, 5.963, 17.712], [4.861, 4.209, 19.039], [4.58, 7.789, 19.018], [0.589, 9.118, 15.752], [8.844, 4.61, 17.239], [2.542, 6.003, 23.188], [9.938, 7.748, 19.185], [10.233, 2.501, 23.137], [0.664, 4.798, 12.639], [7.794, 5.997, 23.189], [2.535, 9.502, 23.192], [10.187, 7.754, 21.18], [8.938, 7.75, 22.767], [6.675, 9.736, 15.935], [6.351, 9.498, 21.667], [0.812, 2.487, 19.521], [8.939, 0.747, 22.769], [8.769, 6.046, 19.279], [7.464, 4.245, 21.378], [8.815, 9.431, 19.367], [9.42, 7.05, 14.534], [3.685, 0.749, 22.767], [4.937, 0.748, 21.182], [7.466, 0.746, 21.381], [2.072, 2.565, 17.8], [4.938, 7.747, 21.18], [3.685, 7.751, 22.764], [3.688, 4.25, 22.769], [10.004, 0.733, 19.053], [6.089, 9.646, 19.396], [3.416, 4.27, 17.448], [1.102, 6.003, 21.661], [7.433, 9.322, 17.864], [6.11, 5.91, 19.486], [6.352, 5.997, 21.666], [7.465, 7.749, 21.379], [4.937, 4.248, 21.184], [10.189, 0.749, 21.181], [0.828, 9.491, 19.474], [10.234, 6.002, 23.134], [2.133, 5.933, 17.786], [6.828, 2.223, 15.516], [3.13, 10.1, 15.833], [2.215, 7.753, 21.373], [2.217, 0.752, 21.376], [3.445, 2.44, 19.248], [6.351, 2.495, 21.667], [8.106, 2.699, 17.025], [1.099, 9.502, 21.662], [8.436, 0.575, 17.524], [4.735, 0.875, 19.126], [10.229, 9.502, 23.137], [1.102, 2.501, 21.664], [2.54, 2.502, 23.193], [1.06, 0.749, 17.632], [0.869, 5.926, 19.516], [8.895, 2.572, 18.964], [6.206, 4.277, 17.463], [4.976, 9.498, 23.135], [8.939, 4.246, 22.765], [4.982, 2.498, 23.141], [4.984, 6.002, 23.14], [7.787, 9.498, 23.2], [2.216, 4.251, 21.378], [3.556, 9.65, 18.822], [9.96, 4.31, 19.062], [10.188, 4.247, 21.179], [1.966, 9.37, 17.404], [4.674, 3.619, 15.53], [6.075, 7.692, 17.673], [9.282, 0.089, 15.133], [0.826, 7.631, 17.75], [1.198, 7.126, 13.355], [4.996, 7.962, 15.388], [8.445, 9.0, 12.292], [3.591, 6.029, 19.254], [0.224, 4.087, 15.017], [4.58, 1.237, 14.4], [1.274, 6.191, 15.744], [5.747, 0.768, 15.753], [7.178, 2.897, 13.258], [3.588, 7.491, 13.452], [0.895, 4.17, 17.577], [6.995, 6.378, 15.513], [10.359, 7.463, 16.085]]}, "run_times": ["melt and quench of 2 cells with the learned potential PET-MAD, 64 runs (161 atoms): 2,079 to 7,228 s each on 4 vCPUs (AMD EPYC, Intel Xeon).", "r²SCAN relaxation, 128 runs (161 atoms): 100 to 903 s each on 16 vCPUs (AMD EPYC, Intel Xeon).", "HSE06 single point, 4 runs (161 atoms): 386 to 603 s each on 16 vCPUs (AMD EPYC)."]}